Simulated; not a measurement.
{"formula": "CsSb2F7", "space_group": "C2/c", "property": "refractive index and optical absorption", "method": {"name": "r²SCAN by independent particles, moved to HSE06's gap, without excitons, local fields, phonons or spin–orbit coupling", "program": "dft", "known_error": "In our tests on 54 crystals with direct gaps over 1.2 eV, it missed the refractive index measured below the gap by 3% on average, while Abbe numbers were about a quarter too high, and absorption near the edge was often only half the measured."}, "notes": ["If p, d or f levels of Sb form a band edge, spin–orbit coupling mixes them, which can brighten a weak or forbidden transition, though not one that parity forbids, and can shrink the spread between polarisations.", "The onsets rest on HSE06's gap, which is too narrow in such halides, and leave out excitons, which lower a real edge and so take back part of that error. In our tests on five, that gap lay from 1.5 eV under the measured edge of absorption to 0.3 above it.", "The remaining notes are on the crystal's structure and ground state.", "The gap of a halide in r²SCAN is typically 25 to 35% too narrow, by our tests."], "values": {"refractive_index_at_long_wavelengths": 1.62, "electronic_permittivity": 2.62, "refractive_index_at_589_nm": 1.64, "refractive_index_at_589_nm_by_polarisation": {"at 38° from c": 1.6, "along b": 1.65, "at 37° from a": 1.67}, "birefringence_at_long_wavelengths": 0.066, "birefringence_at_589_nm": 0.072, "abbe_number": 41, "onset_of_direct_absorption_at_1_per_μm_eV": 6.09, "onset_above_band_gap_eV": 0.44, "onset_of_direct_absorption_at_10_per_μm_eV": 6.23, "direct_absorption_at_589_nm_per_μm": 0, "efficiency_of_an_ideal_solar_cell_0.5_μm_thick_by_direct_absorption_percent": 0.0}, "structure": {"cell": {"a": 19.306, "b": 6.877, "c": 5.516, "beta": 90.44}, "sites": [["Cs", "4c", 0.25, 0.25, 0], ["Sb", "8f", 0.0814, 0.2324, 0.5332], ["F", "4e", 0, 0.9203, 0.25], ["F", "8f", 0.0814, 0.3799, 0.8369], ["F", "8f", 0.1316, 0.0198, 0.6961], ["F", "8f", 0.1777, 0.3317, 0.4955]], "relaxed_in": "r²SCAN", "starting_structure": "a measured one from the Crystallography Open Database"}, "ground_state": {"method": "r²SCAN", "program": "dft", "energy_above_hull_meV_per_atom": 0, "magnetic_order": "none"}, "notes_on_the_results": {"notes": ["Every transition is moved up by 0.81 eV, which makes the least direct gap 5.70 eV, as in HSE06. The band gap in HSE06 is 5.65 eV, and without phonons nothing is absorbed between the two.", "The transition across r²SCAN's least direct gap, at Γ, is forbidden or nearly so: its Kane energy 2|p|²/m is under 0.01 eV. The first transition at that point whose mean Kane energy is 1 eV or more lies 0.41 eV higher.", "Direct absorption that is under 1 per μm, but can still matter in a thick piece, begins at the least direct gap of 5.70 eV.", "Some polarisation reaches 1 per μm at 6.01 eV, and at 6.14 eV all of them do, a spread of 0.13 eV. The first polarisation lies at 3° from c and the last at 15° from a, 78° apart.", "Up to 13 eV, the mean ε₂, smoothed, has peaks of 2.3 at 6.5 eV, 2.9 at 7.4 eV, 2.7 at 8.2 eV and 2.0 at 9.5 eV."]}, "run_times": {"this_property": ["HSE06 single point with band energies (20 atoms, 18 k-points, bands at 5 k-points): 28 s on 16 vCPUs (AMD EPYC).", "r²SCAN single point with independent-particle optics, 2 runs (20 atoms, 48 k-points): 25 s (1 k-point for the optics, 44 empty bands) and 29 min (73 empty bands) on 4 vCPUs (AMD EPYC).", "Together these used 2.1 vCPU-hours."]}}